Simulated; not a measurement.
{"formula": "ZrNiPt2", "space_group": "P4/mmm", "property": "plasma frequency and Fermi velocity", "method": {"name": "r²SCAN", "program": "The DFT code and BoltzTraP2 26.3.1", "known_error": "In our tests on 28 metals, its plasma frequencies missed the measured ones by 13% in the median and were mostly too high, most of all in the magnets Fe and FeSn, at 1.7 and 2.6 times the measured."}, "notes": ["BoltzTraP2 interpolated the bands from 308 irreducible k-points. The sums over the Fermi surface are at 300 K, without spin–orbit coupling. The plasma frequency is Drude's, unscreened. All electrons are taken to have one mean free path λ, which isn't calculated. Correlations that make electrons heavier are left out."], "structure": {"cell": {"a": 3.951, "c": 3.902}, "sites": [["Zr", "1a", 0, 0, 0], ["Ni", "1c", 0.5, 0.5, 0], ["Pt", "2e", 0, 0.5, 0.5]], "relaxed_in": "r²SCAN", "starting_structure": "a calculated one from the Open Quantum Materials Database"}, "values": {"plasma_frequency_eV": 2.5, "rms_fermi_velocity_1e5_m_per_s": 4.59, "resistivity_times_mean_free_path_1e-16_ohm_m2": 51.9, "lowest_plasma_frequency_eV": 2.46, "highest_plasma_frequency_eV": 2.58, "resistivity_times_mean_free_path_along_best_axis_1e-16_ohm_m2": 45.8, "resistivity_times_mean_free_path_along_worst_axis_1e-16_ohm_m2": 55.6}, "ground_state": {"method": "r²SCAN", "program": "dft", "energy_above_hull_meV_per_atom": 24, "magnetic_order": "none"}, "notes_on_the_results": {"notes": ["The plasma frequency is 2.46 eV in the ab plane and 2.58 along c, with a root mean square of 2.50. On their own k-mesh, these sums have 0.17 states per eV and atom at the Fermi level.", "The resistivity times λ is 55.6 × 10⁻¹⁶ Ω m² in the ab plane and 45.8 along c, with a harmonic mean of 51.9.", "The remaining notes are on the crystal's structure and ground state.", "The crystal lies 24 meV per atom above another structure of this formula, one from our own calculations in space group Cmcm."]}, "run_times": {"this_property": ["r²SCAN single point with band energies, 3 runs (4 atoms, 686 k-points): from 9 s (bands at 128 k-points) to 13 s (bands at 320 k-points) on 4 vCPUs (AMD EPYC), summing to 35 s.", "BoltzTraP2, band interpolation and Boltzmann transport, 2 runs (4 atoms, 5 bands): 13 s (128 irreducible k-points) and 15 s (308 irreducible k-points) on 4 vCPUs (AMD EPYC).", "Together these used 4.2 vCPU-minutes."]}}